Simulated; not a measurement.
{"formula": "BaZrN2", "space_group": "I-42d", "property": "refractive index and optical absorption", "method": {"name": "r²SCAN by independent particles, moved to HSE06's gap, without excitons, local fields, phonons or spin–orbit coupling", "program": "dft", "known_error": "In our tests on 54 crystals with direct gaps over 1.2 eV, it missed the refractive index measured below the gap by 3% on average, while Abbe numbers were about a quarter too high, and absorption near the edge was often only half the measured."}, "notes": ["The onsets share the error of HSE06's gap. In our tests on 150 semiconductors to which it gave 1 to 4 eV, HSE06 missed the measured gap by 0.3 eV on average, and was up to about 1 eV too narrow in ionic ones.", "The remaining notes are on the crystal's structure and ground state.", "The gap in r²SCAN is typically 20 to 30% too narrow, by our tests."], "caution": "Some of these results are doubtful; see the notes after them.", "values": {"refractive_index_at_long_wavelengths": 2.47, "electronic_permittivity": 6.08, "refractive_index_at_589_nm": 2.62, "refractive_index_at_589_nm_by_polarisation": {"across c": 2.66, "along c": 2.53}, "birefringence_at_long_wavelengths": 0.111, "birefringence_at_589_nm": 0.13, "abbe_number": 12, "onset_of_direct_absorption_at_1_per_μm_eV": 3.25, "onset_above_band_gap_eV": 0.11, "onset_of_direct_absorption_at_10_per_μm_eV": 3.4, "direct_absorption_at_589_nm_per_μm": 0, "efficiency_of_an_ideal_solar_cell_0.5_μm_thick_by_direct_absorption_percent": 2.5}, "structure": {"cell": {"a": 6.004, "c": 8.625}, "sites": [["Ba", "4a", 0, 0, 0], ["Zr", "4b", 0, 0, 0.5], ["N", "8d", 0.3416, 0.25, 0.125]], "relaxed_in": "r²SCAN", "starting_structure": "a calculated one from the Alexandria database"}, "ground_state": {"method": "r²SCAN", "program": "dft", "energy_above_hull_meV_per_atom": 83, "magnetic_order": "none"}, "notes_on_the_results": {"notes": ["Every transition is moved up by 0.44 eV, which makes the least direct gap 3.14 eV, as in HSE06. That is also its band gap.", "The transition across r²SCAN's least direct gap, at Γ, is weak: its Kane energy 2|p|²/m is 0.07 eV, as a mean over polarisations (0.10 across c and 0.00 along c). That is summed over the 2 transitions within about 0.03 eV of the lowest. The first transition at that point whose mean Kane energy is 1 eV or more lies 1.03 eV higher.", "Up to 10 eV, the mean ε₂, smoothed by 0.1 eV, has a peak of 10 at 6.1 eV.", "Sunlight (AM1.5G) offers 1.2 mA/cm² above the band gap of 3.14 eV, of which a film 500 nm thick on a mirror, with no reflection at its front, absorbs 1.0. With only the radiative loss of a perfect absorber with that gap, a film's efficiency would be 2.5%.", "Spin–orbit coupling, which is left out, narrows the band gap by 0.06 eV, and may move the onsets by as much.", "The remaining notes are on the crystal's structure and ground state.", "The crystal lies 83 meV per atom above another structure of this formula, one from the Materials Project in space group P4/nmm."]}, "run_times": {"this_property": ["HSE06 single point with band energies (8 atoms, 75 k-points, bands at 3 k-points): 36 s on 16 vCPUs (Intel Xeon).", "r²SCAN single point with independent-particle optics (8 atoms, 5×5×5 k-mesh, 83 bands, k·p interpolation between the k-points): 46 s on 4 vCPUs (Intel Xeon).", "r²SCAN single point with independent-particle optics (8 atoms, 5×5×5 k-mesh, 1 k-point for the optics, 35 empty bands): 12 s on 4 vCPUs (Intel Xeon).", "Together these used 13 vCPU-minutes."]}}